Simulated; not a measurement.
{"fragment": "Ni(CH3NC(CH3)NCH2)(Me-amd)", "formula": "NiC8H17N4", "abbreviations": {"Me-amd": "N,N'-dimethylacetamidinate, C4H9N2"}, "face": "NiSi(010)", "about": "Part of a network of reactions for the thermal atomic layer deposition of NiSi on itself. The slab was cut from the crystal at rev-vdW-DF2's lattice (a = 5.156, b = 3.364, c = 5.600 Å), and is 6.7 Å thick, with its lowest 40% of atoms held and Ni and Si outermost. In rev-vdW-DF2 its surface energy is 16% above that of the lowest face that was tried, (111), at chemical potentials midway between those of the film's equilibria with its two neighbouring solids. In rev-vdW-DF2's tests of this slab with Cl, CO and an adatom, a finer k-mesh than the energies' moved an energy of adsorption by up to 0.01 eV (0.9%), a wider cell (where the site was the same) by 0.05 eV (3.9%), and more held layers by 0.03 eV (2.3%), where the percentages are of those energies' mean size. Large adsorbates in the wide cell also shift the top atoms sideways, by up to 0.5 Å, which those tests don't cover. ", "method": "Plane-wave PAW DFT. rev-vdW-DF2 made the structures and vibrations, from starts that learned potentials proposed, and r²SCAN+rVV10, optB88-vdW and RPBE are single points on those structures. optB88-vdW is close kin to rev-vdW-DF2, so their agreement shows little, and RPBE has no dispersion, so it binds large fragments too weakly. A star marks what is adsorbed. Each fragment is alone in its cell on a clean face, where a film that grows is crowded and rough. Energies are electronic, with no zero-point energy unless they say so. The slab is Ni60Si60, with its lowest 48 atoms held, in a cell of 1.73 nm² by 25 Å, with a dipole correction. Its k-mesh is 2×2 shifted for structures and 3×3 shifted for energies, which are extrapolated from a Gaussian smearing of 0.2 eV. Each energy had a search for lower electronic states. rev-vdW-DF2's also tested for a magnet, and the other methods have spin only where it found one. Free molecules and solids were relaxed in rev-vdW-DF2 too, in cells and meshes of their own, and each method has one cutoff for them and the slab. Atoms count as bonded within 1.22 times the sum of their covalent radii plus 0.1 Å, and hollows of different stacking aren't told apart. Wavenumbers are with the slab held still, so by the reduced mass the stretch of a bond to one of its atoms is too low, by up to about half where that atom is much the lighter.", "search": "The learned potential PET-MAD relaxed 112 starts, which were made by docking it at random sites. It then tried 96 changes to the lowest. Another learned potential relaxed 144 more starts. DFT relaxed 4 of the proposed structures.", "known_errors": ["Against 9 binding energies of H, O and small molecules on Ru, Rh and Ir, derived from measurements, the mean absolute error was 0.33 eV (29% of the mean size) in rev-vdW-DF2, 0.49 (43%) in r²SCAN+rVV10, 0.33 (29%) in optB88-vdW and 0.29 (25%) in RPBE. In rev-vdW-DF2, all of them were too strong. RPBE's error is mostly that of NH₃ and two alkanes, which it binds too weakly or not at all. In rev-vdW-DF2, 7 differences between them of over 0.2 eV (0.61 on average) were 25% off, and 100% had the right sign. So rev-vdW-DF2 missed our pass mark (0.2 eV and 25%, with differences under 50% off and 85% right in sign). Trends between faces are barely tested. No measured case had a halogen, a precursor or a large ligand, or was on Mo or a compound.", "In all 26 whole reactions that were checked against tabulated enthalpies (of metal halides, carbonyls and RuO₄), all four methods put the way from the gaseous precursor to the film too far uphill, by a mean 1.6 to 1.9 eV a molecule (47% to 57% of the mean size). Their spread doesn't show this error, and how it's shared among the steps is unknown.", "A random 75 early fragments were searched again, about three times as hard and from another seed. In rev-vdW-DF2 that found a state over 0.1 eV lower (3% of a mean formation energy) in 6 of them, by at most 0.8 eV. The larger ones among them had had about 50 to 65 starts on PET-MAD, where later ones have 112."], "first_starts_that_became_something_else_on_PET-MAD": {"Ni(CH3NC(CH3)NCH2)* + Me-amd*": 5, "Ni(Me-amd)* + CH3NC(CH3)NCH2*": 3}, "formation_energy_eV": {"reaction": "Ni(solid) + 8 CH4(g) + 4 NH3(g) → Ni(CH3NC(CH3)NCH2)(Me-amd)* + 13.5 H2(g)", "rev-vdW-DF2": 5.57, "r²SCAN+rVV10": 6.34, "optB88-vdW": 5.37, "RPBE": 9.38, "range": "4.01 eV, 60% of their mean size (0.97 eV without RPBE)", "signs": "agree"}, "in_rev-vdW-DF2": {"bonded": "Ni to 2 Ni and 2 Si; C to 1 Si; N to 1 Si (×2)", "bonds_to_the_slab_Å": {"Ni1–Si(s)": [2.24, 2.33], "Ni1–Ni(s)": [2.43, 2.59], "C2–Si(s)": [1.97], "N5–Si(s)": [1.87], "N20–Si(s)": [1.81]}, "own_bonds_Å": {"C2–N5": 1.47, "N5–C6": 1.36, "C6–C7": 1.51, "Ni1–N11": 1.93, "C6–N11": 1.32, "N11–C12": 1.46, "C16–N20": 1.47, "N20–C21": 1.38, "C21–C22": 1.5, "Ni1–N26": 2.0, "C21–N26": 1.3, "N26–C27": 1.46}, "bader_charge_e": -1.78, "bader_charges_e": {"Ni1": 0.15, "C2": -0.27, "N5": -1.37, "C6": 1.01, "C7": 0.01, "N11": -1.1, "C12": 0.33, "C16": 0.31, "N20": -1.41, "C21": 1.01, "C22": 0.01, "N26": -1.13, "C27": 0.32}, "work_function_eV": {"clean": 5.02, "with_it": 3.61}, "d_band_centre_of_the_bonded_atoms_when_clean_eV": -2.02, "largest_move_of_a_slab_atom_Å": 0.47, "poses_and_their_eV_above_it_on_the_structures_mesh": [["Ni to 2 Ni and 2 Si; C to 1 Si; N to 1 Si (×2)", 0.0], ["Ni to 2 Ni and 2 Si; C to 1 Si; N to 1 Si (×2); C to 1 Ni; N to 1 Ni", 0.26], ["Ni to 2 Ni and 4 Si; C to 1 Si; N to 1 Si (×3); C to 1 Ni; N to 1 Ni", 0.42]], "structure_Å": "Ni1 0.00 0.00 1.01; C2 2.42 3.65 1.64; H3 2.37 4.21 2.58; H4 3.47 3.38 1.47; N5 1.62 2.43 1.67; C6 0.52 2.36 2.48; C7 0.28 3.47 3.47; H8 1.11 3.56 4.18; H9 0.19 4.43 2.93; H10 -0.64 3.31 4.03; N11 -0.31 1.34 2.37; C12 -1.41 1.17 3.31; H13 -2.20 1.93 3.16; H14 -1.87 0.19 3.13; H15 -1.07 1.20 4.36; C16 -3.02 -2.38 2.49; H17 -3.45 -3.39 2.41; H18 -3.70 -1.67 1.99; H19 -2.97 -2.09 3.55; N20 -1.69 -2.27 1.86; C21 -0.59 -2.21 2.70; C22 -0.55 -3.07 3.93; H23 -1.41 -3.74 3.98; H24 0.36 -3.69 3.89; H25 -0.50 -2.48 4.85; N26 0.40 -1.43 2.36; C27 1.60 -1.41 3.20; H28 2.26 -0.60 2.85; H29 2.16 -2.35 3.12; H30 1.35 -1.23 4.26; Ni(s) 0.13 0.69 -1.48; Si(s) -1.69 1.08 0.00; Si(s) 1.81 1.24 0.23; Ni(s) 1.92 -1.13 0.03; Si(s) 1.79 4.67 0.07; Si(s) -1.49 -2.67 0.11"}, "doubts": ["Some of these results are doubtful; see the notes after them."], "notes_on_the_results": {"doubts": ["It moves distant atoms of the slab by up to 0.46 Å, so its energy may include a change of the face itself."]}, "run_times": ["a search for a fragment's poses with the learned potential PET-MAD (150 atoms): 1,448 s on 16 vCPUs (Intel Xeon).", "relaxations with a learned potential, and not DFT (150 atoms): 47 s on one shared H100.", "rev-vdW-DF2 relaxation of a slab, 5 runs (120 to 150 atoms): 128 to 1,692 s each on 16 vCPUs (AMD EPYC, Intel Xeon).", "rev-vdW-DF2 single point on a slab, with a search for lower electronic states, 3 runs (120 to 150 atoms): 95 to 1,957 s each on 16 vCPUs (Intel Xeon).", "r²SCAN+rVV10 single point on a slab, with a search for lower electronic states, 2 runs (120 to 150 atoms): 472 to 1,276 s each on 16 vCPUs (Intel Xeon).", "optB88-vdW single point on a slab, with a search for lower electronic states, 2 runs (120 to 150 atoms): 124 to 304 s each on 16 vCPUs (AMD EPYC, Intel Xeon).", "RPBE single point on a slab, with a search for lower electronic states, 2 runs (120 to 150 atoms): 107 to 119 s each on 16 vCPUs (AMD EPYC, Intel Xeon).", "rev-vdW-DF2 force constants of an adsorbate by finite differences in the DFT code, 5 runs (150 atoms): 1,222 to 2,199 s each on 16 vCPUs (AMD EPYC, Intel Xeon)."]}